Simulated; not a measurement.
{"formula": "Sr2CaPd3Sb4", "space_group": "P-4m2", "property": "Mössbauer parameters", "of": {"nucleus": "121Sb"}, "method": {"name": "r²SCAN+rVV10", "program": "dft", "known_error": "In our tests its isomer shifts missed 16 measured ones by 0.5 mm/s on average, and its quadrupole couplings missed 83 measured ones of various elements, three of them Sb's, by 10% in the median."}, "notes": ["The parameters are for atoms at rest. Velocities are for the γ ray of 37.13 keV. The coupling is eQVzz, for the ground level's tabulated quadrupole moment Q of −543 mb (Stone, IAEA, INDC(NDS)-0833, 2021). A site's number counts its element's sites in the structure's order.", "The isomer shift is against InSb, from the density at the nucleus by a straight line that is fitted to the measured shifts of 16 sites. In our tests that line put InSb itself at +0.47 mm/s, and not at zero. How well it ranks similar crystals hasn't been tested.", "Spin–orbit coupling is left out, which can move the gradients at and beside Sb. In our tests it moved some heavy elements' by next to nothing, and Bi's in Bi₂Se₃ by over half."], "structure": {"cell": {"a": 4.609, "c": 11.885}, "sites": [["Sr", "2g", 0, 0.5, 0.2656], ["Ca", "1a", 0, 0, 0], ["Pd", "1b", 0.5, 0.5, 0], ["Pd", "2g", 0, 0.5, 0.6186], ["Sb", "1c", 0.5, 0.5, 0.5], ["Sb", "1d", 0, 0, 0.5], ["Sb", "2g", 0, 0.5, 0.843]], "relaxed_in": "r²SCAN+rVV10", "starting_structure": "a calculated one from the Alexandria database"}, "values": {"sites": {"Sb1": {"isomer_shift_mm_per_s": -0.56, "quadrupole_coupling_mm_per_s": 9.39, "Vzz_1e21_V_per_m2": -21.4, "asymmetry": 0, "Vzz_axis": "along c"}, "Sb2": {"isomer_shift_mm_per_s": -0.77, "quadrupole_coupling_mm_per_s": 11.44, "Vzz_1e21_V_per_m2": -26.1, "asymmetry": 0, "Vzz_axis": "along c"}, "Sb3": {"isomer_shift_mm_per_s": 1.15, "quadrupole_coupling_mm_per_s": 9.48, "Vzz_1e21_V_per_m2": -21.6, "asymmetry": 0.71, "Vzz_axis": "at right angles to c"}}, "mean_isomer_shift_mm_per_s": 0.24}, "ground_state": {"method": "r²SCAN+rVV10", "program": "dft", "energy_above_hull_meV_per_atom": 89, "magnetic_order": "none"}, "notes_on_the_results": {"notes": ["By Löwdin's projections, Sb1's valence shell holds 1.61 s and 3.37 p electrons, of which the p orbital along the axis of Vzz holds 1.29 electrons, and the two across it 1.04 each on average; Sb2's valence shell holds 1.62 s and 3.35 p electrons, of which the p orbital along the axis of Vzz holds 1.32 electrons, and the two across it 1.02 each on average; Sb3's valence shell holds 1.51 s and 3.87 p electrons, of which the p orbital along the axis of Vzz holds 1.40 electrons, and the two across it 1.23 each on average. These counts move charge from anions to cations, so they compare only between sites with like neighbours, and to about 0.03 electron. In our tests such counts followed large changes of a gradient, but not always those of about 10%. In a few test crystals an s electron was worth about −19 mm/s of shift, and a p electron +1."]}, "run_times": {"this_property": ["r²SCAN+rVV10 single point with electric field gradients, 2 runs (10 atoms): 26 s (768 k-points) and 37 s (1,568 k-points) on 16 vCPUs (Intel Xeon).", "r²SCAN+rVV10 single point (10 atoms, 384 k-points): 39 s on 4 vCPUs (AMD EPYC).", "Together these used 19 vCPU-minutes."]}}